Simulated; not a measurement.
{"subject": "Segregation of Mg in place of Al to the Σ3 (112)[1-10] symmetric tilt boundary of RuAl (CsCl type)", "series": ["Guests in place of Al at the Σ3 (112)[1-10] symmetric tilt boundary of RuAl (CsCl type), in which the guest changes", "Mg in place of Al at the grain boundaries of RuAl (CsCl type), in which the boundary changes"], "method": "Plane-wave PAW r²SCAN, at a cutoff of 450 eV, with no spin–orbit coupling, zero-point energy or entropy. The periodic cell has 176 sites and one guest for every 0.87 nm² of the boundary, 9.9 Å from its images. Its size is fixed, and its second boundary, whose atoms are held, is 13.5 Å away. The learned potential PET-MAD proposed forms at the boundary from 30 starts. r²SCAN relaxed 3 of those forms, mostly the likeliest to be lowest. The perfect crystal, in a cell of 128 sites, was searched likewise. Throughout, the perfect crystal included, the guest replaces one Al atom. It may prefer another sort of site, which isn't compared here. A guest beside a vacancy wasn't tried, and a large one may lie lower there. Relaxations ran to 0.015 eV/Å, looser than the program's default, on 4 k-points with a Gaussian smearing of 0.25 eV. Each energy is a single point on 24 k-points, at a smearing of 0.15 eV, with a search for lower electronic states, extrapolated to no smearing. In those the program solves a few k-points and interpolates to the rest, which isn't its default, and the search's trials take a coarser mesh. The other cells' meshes are about as dense. The other methods are such single points on r²SCAN's lowest structures, scaled to their own volume of RuAl: PBEsol (360 eV, lengths × 0.9975) and RPBE (360 eV, lengths × 1.0131). Neighbours are an element's atoms up to 1.25 times as far as its nearest. A segregation energy is a form's energy less that of the guest's lowest form in the perfect crystal, so a negative one means that the boundary binds it. Whether the guest would dissolve or precipitate isn't tested.", "known_errors": "In our tests on 6 cases in conducting compounds, twice the area moved the lowest segregation energy by 0.03 eV on average (3% of the mean size, and at most 0.05 eV), and the change in the work of separation by 0.02 eV on average (2% of the mean size, and at most 0.03 eV). Harder searches on other potentials found a form over 0.05 eV lower, in the bulk or at the boundary, in 1 of 20 random cases, and on the faces in 1 of 20. The wider cells were of NiAl, RuAl and TiN, the searches were in those, ZrN and TaN, and neither had a silicide or an antisite.", "lab_check": "Too few measurements could be compared to pass or fail our segregation energies in conducting compounds. Against the only one, a loosely measured free energy in NiAl, r²SCAN bound the guest too strongly, by 438% of the measured size.", "clean_boundary": {"method": "r²SCAN", "crystal": "CsCl type", "sigma": 3, "disorientation_deg": 60.0, "energy_J_m2": 0.633, "excess_volume_A": 0.14, "work_of_separation_J_m2": 4.86, "roomiest_hole_radius_A": 1.87, "roomiest_hole_radius_in_the_bulk_A": 1.67, "repeat_in_coincidence_cells": 1, "found_by": "A search of 1,492 trials on interatomic potentials, ranked by the learned PET-MAD, varied the grains' slide, the boundary's number of atoms and its repeat, at the crystal's composition. r²SCAN relaxed the lowest candidates, and this is the lowest of those that ended soundly, or the simplest that ties with it."}, "doubts": ["Some of these results are doubtful; see the notes after them."], "in_the_perfect_crystal": [{"form": "in place of Al", "r²SCAN": {"site_without_the_guest": {"neighbours": "8 Ru at a mean 2.58 Å and 6 Al at a mean 2.98 Å", "Voronoi_volume_A3": 13.3}, "guest_to_neighbours_A": {"Ru": [2.63, 2.63, 2.63, 2.63, 2.63, 2.63, 2.63, 2.63], "Al": [2.97, 2.97, 2.97, 2.97, 2.97, 2.97]}, "guest_Voronoi_volume_A3": 13.8, "largest_move_of_the_host_A": 0.05, "guest_Bader_charge_e": 1.6, "guest_Hirshfeld_moment_muB": 0.0}, "PBEsol": {"guest_Hirshfeld_moment_muB": 0.0}, "RPBE": {"guest_Hirshfeld_moment_muB": 0.0}}], "at_the_boundary": [{"form": "in place of Al, 1.4 Å from the plane", "such_places_per_nm2": 9.18, "r²SCAN": {"site_without_the_guest": {"neighbours": "7 Ru at a mean 2.59 Å and 6 Al at a mean 2.92 Å", "Voronoi_volume_A3": 13.7}, "guest_to_neighbours_A": {"Ru": [2.61, 2.61, 2.62, 2.63, 2.65, 2.72, 2.73], "Al": [2.72, 2.95, 2.95, 2.95, 2.96, 2.96]}, "guest_Voronoi_volume_A3": 14.3, "largest_move_of_the_host_A": 0.07, "guest_Bader_charge_e": 1.59, "guest_Hirshfeld_moment_muB": 0.0, "segregation_energy_eV": -0.34}, "PBEsol": {"guest_Hirshfeld_moment_muB": 0.0}, "RPBE": {"guest_Hirshfeld_moment_muB": 0.0}}, {"form": "in place of Al, on the plane (the roomiest site)", "such_places_per_nm2": 4.59, "r²SCAN": {"site_without_the_guest": {"neighbours": "8 Ru at a mean 2.61 Å and 6 Al at a mean 3.04 Å", "Voronoi_volume_A3": 13.8}, "guest_to_neighbours_A": {"Ru": [2.61, 2.61, 2.62, 2.66, 2.68, 2.69, 2.69, 2.69], "Al": [2.96, 2.96, 2.97, 2.97, 3.12, 3.13]}, "guest_Voronoi_volume_A3": 14.3, "largest_move_of_the_host_A": 0.07, "guest_Bader_charge_e": 1.6, "guest_Hirshfeld_moment_muB": 0.0, "segregation_energy_eV": -0.31}}, {"form": "in place of Al, 2.5 Å from the plane (the tightest site)", "such_places_per_nm2": 9.18, "r²SCAN": {"site_without_the_guest": {"neighbours": "8 Ru at a mean 2.59 Å and 6 Al at a mean 3.00 Å", "Voronoi_volume_A3": 13.4}, "guest_to_neighbours_A": {"Ru": [2.62, 2.63, 2.63, 2.63, 2.65, 2.66, 2.66, 2.66], "Al": [2.92, 2.93, 2.95, 3.0, 3.0, 3.08]}, "guest_Voronoi_volume_A3": 13.9, "largest_move_of_the_host_A": 0.07, "guest_Bader_charge_e": 1.6, "guest_Hirshfeld_moment_muB": 0.0, "segregation_energy_eV": -0.13}}], "lowest_form": {"segregation_energy_eV": {"r²SCAN": -0.34, "PBEsol": -0.31, "RPBE": -0.3}, "agreement": "The methods agree on the sign. In r²SCAN, PBEsol and RPBE the boundary binds the guest. They span 0.04 eV, or 12% of the largest."}, "cohesion": {"method": "The cell is parted at the weakest cut that was found for the clean boundary (others may be as weak) by 13 Å of vacuum, with a dipole correction, and relaxed. The change in the work of separation is the guest's energy on the faces less that in its lowest form at the boundary (Rice and Wang's measure), so a positive one strengthens it and a negative one embrittles it. This is ideal brittle parting, with no plasticity, and it matters only as far as the guest gathers there. r²SCAN relaxed 3 of the potential's forms on the faces.", "lab_check": "Too few measurements could be compared to pass or fail our changes to cohesion in conducting compounds. r²SCAN had the right sign for 0 of 2 guests that mechanical tests find to strengthen NiAl's boundaries, or for 2 of 2 with the guest left where the cut finds it. No other compound was checked.", "doubts": ["Some of these results are doubtful; see the notes after them."], "with_the_guest_in_its_lowest_form_on_or_just_under_either_face": {"form": "in place of Al, 0.4 Å beyond the outermost plane of a face that ends in Al and Ru", "r²SCAN": {"site_without_the_guest": {"neighbours": "5 Ru at a mean 2.56 Å and 3 Al at a mean 2.90 Å"}, "guest_off_that_site_A": 0.44, "guest_to_neighbours_A": {"Ru": [2.67, 2.68, 2.75, 2.8, 2.8], "Al": [3.08, 3.08, 3.4]}, "largest_move_of_the_host_A": 0.19, "guest_Bader_charge_e": 1.43, "guest_Hirshfeld_moment_muB": 0.06, "change_in_work_function_eV": -0.18, "segregation_energy_eV": -1.17}, "PBEsol": {"guest_Hirshfeld_moment_muB": 0.0}, "RPBE": {"guest_Hirshfeld_moment_muB": 0.02}, "change_in_work_of_separation_eV_per_guest": {"r²SCAN": -0.83, "PBEsol": -0.76, "RPBE": -0.64}, "at_this_coverage": {"r²SCAN": {"J_m2": -0.15, "percent_of_the_clean_work": -3.1}}, "agreement": "The methods agree on the sign. In r²SCAN, PBEsol and RPBE it lowers the work of separation of the boundary. They span 0.19 eV, or 23% of the largest."}, "with_the_guest_left_where_that_cut_finds_it": "the same form", "notes_on_the_results": {"doubts": ["In r²SCAN, on the faces, the cell without the guest is magnetic, which may be an artefact."]}}, "structure": {"about": "The lowest form at the boundary, relaxed in r²SCAN, in Å, from the guest outwards. The boundary is normal to z.", "cell": [[8.437, 5.167, 0.0], [-8.437, 5.167, 0.0], [0.0, 0.0, 27.069]], "atoms": "Mg 0.00 0.00 0.00; Ru -2.15 0.90 -1.18; Ru 2.15 0.90 -1.18; Ru 0.00 -0.90 -2.46; Ru 0.00 -2.63 0.04; Ru 0.00 2.65 0.05; Al 0.00 -0.03 2.72; Ru 2.16 -0.99 1.33; Ru -2.16 -0.99 1.33; Al 2.12 1.59 1.29; Al 0.00 1.68 -2.43; Al -2.12 1.59 1.29; Al -2.10 -1.70 -1.21; Al 2.10 -1.69 -1.21; Ru 0.00 -2.56 2.54; Ru 0.00 2.57 2.54; Al -2.11 -0.01 -3.63; Al 2.11 -0.01 -3.63; Al -4.23 -0.02 -0.06; Al 4.23 -0.02 -0.06; Al -2.11 3.47 -1.23; Al 2.11 3.47 -1.22; Al 0.00 -3.49 -2.46; Al 2.12 -3.58 1.30; Al -2.13 -3.58 1.30; Ru -2.11 0.88 3.76; Ru 2.12 0.88 3.76; Al 2.11 -1.71 3.84; Al -2.11 -1.71 3.84; Ru -2.11 2.57 -3.64; Ru 2.11 2.57 -3.64; Ru 0.00 4.27 -2.45; Ru 0.00 0.82 -4.87; Ru -2.11 -2.60 -3.63; Ru 4.22 -2.58 0.04; Ru 2.11 -2.60 -3.63; Ru -4.22 -2.58 0.04; Ru -4.22 -0.89 -2.44; Ru 4.22 -0.89 -2.44; Al -4.23 -0.01 2.67; Al 4.23 -0.01 2.67; Ru 0.00 -0.90 5.06; Al 0.00 5.16 -0.07; Al -4.22 1.69 -2.45; Al 4.23 1.69 -2.45; Al 0.00 -1.76 -4.87; Al 0.00 1.68 5.05; Al 2.10 3.45 3.82; Al -2.10 3.45 3.82; Ru 4.22 -2.57 2.56; Ru -4.23 -2.57 2.56; Al 0.00 5.15 2.65; Al 0.00 3.40 -4.88; Al 0.00 -3.48 5.04; Ru 2.11 -0.87 -6.07; Ru -2.11 -0.87 -6.07; Ru -6.33 0.89 -1.16; Ru 6.33 0.89 -1.16; Ru -4.22 0.82 -4.87; Ru 4.22 0.82 -4.87; Ru 6.32 -0.97 1.30; Ru -6.33 -0.97 1.30; Ru 0.00 -4.35 -4.88; Al -2.11 -0.01 6.23; Al 2.11 -0.01 6.23; Ru 0.00 4.27 5.04; Ru 4.22 -0.90 5.04; Ru -4.22 -0.90 5.04; Al -2.11 1.71 -6.07; Al 2.11 1.71 -6.07; Al -4.22 -1.76 -4.87; Al 4.22 -1.76 -4.87; Al -4.22 1.68 5.05; Al 4.23 1.68 5.05; Ru -2.11 2.56 6.23; Ru 2.11 2.56 6.23; Ru -2.11 -2.61 6.24; Ru 2.11 -2.61 6.24; Al -6.33 -0.01 -3.63; Al -2.11 -3.45 -6.07; Al 2.11 -3.45 -6.07; Al 6.33 -0.01 -3.63; Al 0.00 -0.04 -7.31; Ru -6.33 0.88 3.76; Ru 6.34 0.88 3.76; Ru 0.00 0.82 7.47; Al 0.00 -1.77 7.48; Ru 0.00 2.55 -7.30; Ru 0.00 -2.62 -7.31; Al 0.00 3.40 7.47; Al 4.22 -0.04 -7.32; Al -4.22 -0.04 -7.32; Ru 4.22 0.82 7.47; Ru -4.22 0.82 7.47; Ru 0.00 -4.35 7.47; Al -4.22 -1.77 7.47; Al 4.22 -1.77 7.47; Ru -2.11 0.84 -8.50; Ru 2.11 0.84 -8.50; Ru -6.33 -0.87 -6.07; Ru 6.33 -0.87 -6.07; Ru -4.22 2.55 -7.31; Ru 4.22 2.55 -7.30; Al 6.33 -0.01 6.22; Al -6.33 -0.01 6.22; Al 2.11 -1.74 -8.49; Al -2.11 -1.74 -8.49; Al 0.00 5.13 -7.32; Ru -2.11 -0.88 8.67; Ru 2.11 -0.88 8.67; Al 2.11 1.71 8.67; Al -2.11 1.71 8.67; Al 2.11 3.43 -8.49; Al -2.11 3.43 -8.49; Al 2.11 -3.46 8.67; Al -2.11 -3.46 8.67; Ru 0.00 -0.93 -9.78; Al 0.00 1.66 -9.72; Al 0.00 -0.04 9.92; Ru 0.00 2.55 9.91; Ru 0.00 -2.62 9.91; Al 0.00 -3.51 -9.72; Ru 6.33 0.84 -8.50; Ru -6.33 0.84 -8.50; Ru 0.00 4.23 -9.78; Ru -4.22 -0.93 -9.78; Ru 4.22 -0.93 -9.78; Al -4.22 1.66 -9.72; Al 4.22 1.66 -9.72; Ru -6.33 -0.88 8.67; Ru 6.33 -0.88 8.67; Al -4.22 -0.04 9.92; Al 4.22 -0.04 9.92; Ru 4.22 2.55 9.91; Ru -4.22 2.55 9.91; Al -2.11 -0.04 -10.87; Al 2.11 -0.04 -10.87; Al 0.00 5.12 9.92; Ru -2.11 0.84 11.10; Ru 2.11 0.84 11.10; Al 2.11 -1.74 11.09; Al -2.11 -1.74 11.09; Ru -2.11 2.52 -10.98; Ru 2.11 2.52 -10.98; Ru -2.11 -2.64 -10.98; Ru 2.11 -2.64 -10.98; Al 2.11 3.43 11.09; Al -2.11 3.43 11.09; Ru 0.00 0.90 -12.23; Al 0.00 -1.66 -12.23; Ru 0.00 -0.94 12.38; Al 0.00 1.65 12.32; Al -6.33 -0.04 -10.87; Al 6.33 -0.04 -10.87; Al 0.00 3.51 -12.23; Ru -6.33 0.84 11.10; Ru 6.33 0.84 11.10; Al 0.00 -3.51 12.32; Ru 0.00 -4.26 -12.23; Ru -4.22 0.90 -12.23; Ru 4.22 0.90 -12.23; Al -4.22 -1.66 -12.23; Al 4.22 -1.66 -12.23; Ru 0.00 4.23 12.38; Ru -4.22 -0.94 12.38; Ru 4.22 -0.94 12.38; Al -4.22 1.65 12.32; Al 4.22 1.65 12.32; Al -2.11 -0.04 13.47; Al 2.11 -0.04 13.47; Ru -2.11 2.52 -13.49; Ru 2.11 2.52 -13.49; Ru -2.11 -2.64 -13.49; Ru 2.11 -2.64 -13.49; Al -6.33 -0.04 13.47; Al 6.33 -0.04 13.47"}, "notes_on_the_results": {"doubts": ["In r²SCAN, at the boundary, the cell without the guest is magnetic, which may be an artefact."]}, "run_times": ["relaxations with the learned potential PET-MAD, which propose the guest's sites, 3 runs (128 to 176 atoms): 42 to 95 s each on 16 vCPUs (AMD EPYC, Intel Xeon).", "r²SCAN relaxation, 7 runs (128 to 176 atoms): 93 to 287 s each on 8 vCPUs (AMD EPYC).", "r²SCAN single point, with a search for lower electronic states, in the DFT code (128 atoms): 162 s on 16 vCPUs (AMD EPYC).", "r²SCAN single point, with a search for lower electronic states, in the DFT code, 2 runs (128 to 176 atoms): 31 to 70 s each on one H100.", "PBEsol stresses of the perfect crystal, for its lattice, in the DFT code (2 atoms): 5 s on 16 vCPUs (AMD EPYC).", "PBEsol single point, with a search for lower electronic states, in the DFT code, 6 runs (128 to 176 atoms): 17 to 40 s each on one H200.", "RPBE stresses of the perfect crystal, for its lattice, in the DFT code (2 atoms): 5 s on 16 vCPUs (AMD EPYC).", "RPBE single point, with a search for lower electronic states, in the DFT code, 3 runs (128 to 176 atoms): 21 to 24 s each on one H200.", "RPBE single point, with a search for lower electronic states, in the DFT code, 3 runs (128 to 176 atoms): 21 to 40 s each on one H100.", "r²SCAN single point, with a search for lower electronic states, in the DFT code, 5 runs (176 atoms): 60 to 101 s each on one H200.", "r²SCAN relaxation, 4 runs (176 atoms): 25 to 40 s each on one H200.", "r²SCAN relaxation (176 atoms): 27 s on one H100."]}